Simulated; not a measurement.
{"formula": "V(NH3)3F3", "space_group": "P2_1/c", "property": "orbital make-up of the electronic states", "method": {"name": "r²SCAN+U+rVV10 (U = 1 eV on V), with Löwdin's projections of the states", "program": "our DFT code", "known_error": "In our tests on eleven compounds of Cr to Ni, VASP's U, which acts on other orbitals than our DFT code's, gave the d states 1 to 9 points more of the valence edge, in one made the lowest empty state another band's, and moved the d states' centre up by up to 0.4 eV and the anion's p down by up to 0.6 in the five where those were compared, while another choice of orbitals often changes a share by 10 to 60% of itself."}, "notes": ["Our DFT code projects the states on free atoms' orbitals, made orthogonal by Löwdin's method, and our own script averages over energy, so counts and shares are approximate.", "A shell's centre is the mean energy of the middle 80% of its filled states, over all its element's atoms, and its marks are the means around their 10% and 90% points. Its count includes its share of the bonds, so a formally empty shell has one too.", "What a shell has below the lowest energy that is counted, as in the 2s bands of N, O and F, is left out, so its count can be short.", "Energies are from the valence-band top, and states are counted down to −12 eV. A shell may have gaps between its marks, so its centre is a mean and needn't be a level. Weight in a distant band can pull a mark far out, and the centre too.", "The U lowers the filled states of the shell that it acts on and raises the empty ones, so these figures depend on its size.", "The shares of the highest filled and the lowest empty state are means over any states that are degenerate with them. Those within 0.3 eV can differ, since a flatter band nearby can outweigh that state.", "The rest of the states lies in shells that aren't named, such as most elements' outer s, or in no orbital, as between the atoms. Most metals' empty p shells aren't projected on, so their neighbours' counts and shares take in part of that weight.", "The remaining notes are on the crystal's structure and ground state.", "In our tests on oxides, the gap in r²SCAN with a U missed measured ones by 0.5 eV on average, and was about as often too wide as too narrow.", "r²SCAN+U+rVV10 can choose the wrong magnetic order, or give one to a crystal that really has none."], "caution": "The crystal's structure or ground state is in some doubt; see the notes after the results.", "values": {"filled_shells": {"V 3d": {"electrons_per_atom": 3.0, "centre_eV": -2.05, "lower_mark_eV": -5.7, "upper_mark_eV": -0.1}, "N 2p": {"electrons_per_atom": 4.3, "centre_eV": -6.15, "lower_mark_eV": -8.1, "upper_mark_eV": -3.1}, "H 1s": {"electrons_per_atom": 0.4, "centre_eV": -7.7, "lower_mark_eV": -8.2, "upper_mark_eV": -6.2}, "F 2p": {"electrons_per_atom": 5.6, "centre_eV": -4.64, "lower_mark_eV": -6.1, "upper_mark_eV": -3.7}}, "shares_within_0.3_eV_of_the_valence_band_top_percent": {"V 3d": 84, "F 2p": 13, "H 1s": 1, "N 2p": 1, "the rest": 1}, "shares_within_0.3_eV_of_the_conduction_band_bottom_percent": {"V 3d": 88, "F 2p": 10, "H 1s": 1, "the rest": 1}, "shares_of_the_highest_filled_state_percent": {"V 3d": 83, "F 2p": 15, "N 2p": 2, "H 1s": 1, "the rest": 1}, "shares_of_the_lowest_empty_state_percent": {"V 3d": 88, "F 2p": 9, "H 1s": 1, "the rest": 1}, "other_spins_edge_below_the_valence_band_top_eV": 2.57, "other_spins_edge_above_the_conduction_band_bottom_eV": 1.22, "top_and_bottom_have_opposite_spins": false}, "structure": {"cell": {"a": 5.689, "b": 8.937, "c": 10.354, "beta": 89.26}, "sites": [["V", "4e", 0.2398, 0.2186, 0.2321], ["N", "4e", 0.0053, 0.6111, 0.1397], ["N", "4e", 0.2549, 0.0185, 0.1148], ["N", "4e", 0.4876, 0.173, 0.6056], ["H", "4e", 0.0017, 0.1554, 0.4512], ["H", "4e", 0.0192, -0.0016, 0.3682], ["H", "4e", 0.1112, 0.5472, 0.6329], ["H", "4e", 0.174, 0.6244, 0.1704], ["H", "4e", 0.2523, 0.0447, 0.0186], ["H", "4e", 0.3455, 0.7115, 0.8803], ["H", "4e", 0.4034, 0.5419, 0.6321], ["H", "4e", 0.4592, 0.18, 0.5086], ["H", "4e", 0.4912, 0.0613, 0.6272], ["F", "4e", 0.0136, 0.7195, 0.8733], ["F", "4e", 0.2288, 0.1079, 0.8395], ["F", "4e", 0.4958, 0.1401, 0.3264]], "relaxed_in": "r²SCAN+U+rVV10 (U = 1 eV on V)", "starting_structure": "a calculated one from the Materials Project"}, "ground_state": {"method": "r²SCAN+U+rVV10", "program": "our DFT code", "energy_above_hull_meV_per_atom": 0, "magnetic_order": "ferromagnetic", "kind_of_order_is_decided_in_this_method": false}, "notes_on_the_results": {"notes": ["The remaining notes are on the crystal's structure and ground state.", "The magnetic order is undecided, since the lowest states are too close to rank with confidence.", "The gap depends on the order: in r²SCAN+U+rVV10 and on the same k-points, another state, with opposed spins and no net moment, has a gap that is 0.09 eV wider.", "The electrons with a U may settle in several states, and this is the lowest that a search found in this cell."]}, "run_times": {"this_property": ["Our DFT code, r²SCAN+U+rVV10 single point with density of states (64 atoms, 45 k-points, 420-point k-mesh for the density of states, spin-polarised): 4.7 min on 16 vCPUs (Intel Xeon)."]}}